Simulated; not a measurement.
{"material": "P6₄22 TaSi₂(0001) on P6₃/mmc Ta₂AlC(0001)", "family": "joints between two conductors", "design": {"substrate": "Ta2AlC", "film": "TaSi2", "fit": 1}, "method": "One abrupt interface between two stoichiometric slabs in vacuum, at 0 K, with the film strained to the substrate. Indices are on the axes of each space group's standard setting. Each crystal was relaxed beforehand in r²SCAN+rVV10 in VASP. The learned potential PET-MAD ranked its faces and endings, and with D3 chose the arrangement, and but for magnetic metals and some other magnets set the film's thinning and inner displacements and each slab's far face, which DFT holds as they are. r²SCAN+rVV10 in our DFT code (PAW, 480 eV, dipole correction) relaxed up to 6 Å on each side of the interface, and the same atoms of each slab alone, for up to three pairs of endings. The values are those of the pair with the highest work of separation less the cost of its two cuts, which is the potential's less what the bare slabs gain in DFT.", "check_against_measurements": {"summary": "The works were compared with published values for 30 pairs. The 6 pairs of solid elements, whose values rest on estimated surface energies, were 0.27 J/m² off (root mean square), but the 24 of a metal on a carbide, nitride or boride, mostly measured as liquid drops and then raised by 28% (the median by which the solid metals' calculated surface energies exceed their liquids' measured surface tensions), were 1.3 J/m² too high on average, and their differences hardly beat predicting none (1.15 against 1.26 J/m²). The work functions of 41 faces, nearly all of elements, were 0.31 eV off, and 0.11 eV too low on average. Works between other compounds, and the distance, are unchecked. About a fifth of the library was added after this comparison: most of its magnets, ordered alloys and semimetals, every crystal of over 24 atoms, and those with Pr, Nd or a noble gas.", "properties": {"work of separation": {"bar": "missed, with an error in a change of 1.18 J/m², against a bar of 0.45 and 1.44 for predicting no change", "least_change_taken_as_resolved": "1.45 J/m²"}, "contact potential": {"bar": "missed, with an error in a change of 0.41 eV, against a bar of 0.30 and 0.82 for predicting no change", "least_change_taken_as_resolved": "0.45 eV"}}}, "warnings": ["Nothing tests whether the two crystals would react, or whether this interface could be grown. Other faces, endings or oxygen contents can give very different values."], "substrate": {"formula": "Ta2AlC", "space_group": "P6_3/mmc", "lattice_lengths_A": [3.068, 3.068, 13.912], "face": "(0001)", "cells_in_the_ending": 1, "outer_planes_before_relaxing": "Ta, C at 1.3 Å, Ta at 2.5 Å", "bare_work_function_eV": 5.15}, "film": {"formula": "TaSi2", "space_group": "P6_422", "lattice_lengths_A": [4.767, 4.767, 6.553], "face": "(0001)", "cells_in_the_ending": 1, "outer_planes_before_relaxing": "TaSi₂, TaSi₂ at 2.2 Å", "note": "The lattice lengths are the unstrained crystal's, and the bare levels the strained film's.", "bare_work_function_eV": 4.26}, "fit": "3 cells of TaSi₂(0001) on 7 of Ta₂AlC(0001), with [01-10] along [5-4-10], in 57.1 Å² and 110 atoms; the film is strained by −1.7% and −1.7% in the plane and +0.9% along its normal", "values": {"work_of_separation_J_per_m2": 5.25, "shortest_distance_across_A": 2.53, "contact_potential_eV": -0.88}, "standard_errors": {}, "definitions": {"work_of_separation_J_per_m2": "The energy to part the interface into two relaxed slabs, with the film still strained.", "shortest_distance_across_A": "The shortest distance between an atom of the substrate and one of the film.", "contact_potential_eV": "The film's work function less the substrate's, on the bare faces that join."}, "search": ["the learned potential PET-MAD, with D3's dispersion, relaxed 32 placings of 2 pairs of endings, and has a work of separation of 5.44 J/m² for this one", "Ta₂AlC ends, before relaxing and in one cell of its face, in Ta, C at 1.3 Å, Ta at 2.5 Å", "TaSi₂ ends, before relaxing and in one cell of its face, in TaSi₂, TaSi₂ at 2.2 Å", "TaSi₂ is chiral, and the search may have laid it in either hand"], "other_endings": [], "bonding": "shortest distance across 2.53 Å (Si–Ta, the film's atom first); contacts within 1.17 times their covalent radii and 0.7 Å of both atoms' shortest: Si–Ta 22.8 per nm² at 2.53–3.02 Å, Ta–Ta 10.5 per nm² at 2.76–3.12 Å", "structure": {"cell_A": [[-1.534, 7.97, 0.0], [-6.136, -5.314, 0.0], [0.0, 0.0, 38.4]], "symbols": "Al Ta C Ta Al Ta C Ta Al Ta C Ta Al Ta C Ta Al Ta C Ta Al Ta C Ta Al Ta C Ta Al Ta C Ta Al Ta C Ta Al Ta C Ta Al Ta C Ta Al Ta C Ta Al Ta C Ta Al Ta C Ta Ta Si Si Ta Si Si Ta Si Si Ta Si Si Ta Si Si Ta Si Si Ta Si Si Ta Si Si Ta Si Si Ta Si Si Ta Si Si Ta Si Si Ta Si Si Ta Si Si Ta Si Si Ta Si Si Ta Si Si Ta Si Si", "substrate_atoms": 56, "positions_from_the_learned_potential_A": [[-4.6, -0.89, 6.68], [-3.07, -1.77, 8.91], [-4.6, -2.66, 10.16], [-4.6, -0.89, 11.43], [-3.07, -1.77, 13.65], [-4.61, -0.89, 15.86], [-4.6, -2.64, 17.12], [-3.03, -1.74, 18.36], [-6.14, 1.77, 6.68], [-4.6, 0.89, 8.91], [-6.14, -0.0, 10.16], [-6.14, 1.77, 11.43], [-4.6, 0.89, 13.65], [-6.15, 1.76, 15.84], [-6.16, -0.01, 17.12], [-4.65, 0.92, 18.32], [-3.07, 1.77, 6.68], [-1.54, 0.89, 8.91], [-3.07, -0.0, 10.16], [-3.07, 1.77, 11.43], [-1.53, 0.89, 13.65], [-3.04, 1.77, 15.85], [-3.08, 0.01, 17.09], [-1.53, 0.83, 18.43], [-4.6, 4.42, 6.68], [-3.07, 3.54, 8.91], [-4.6, 2.66, 10.16], [-4.6, 4.43, 11.43], [-3.07, 3.54, 13.65], [-4.6, 4.44, 15.84], [-4.59, 2.65, 17.02], [-3.08, 3.47, 18.35], [-6.14, -3.55, 6.68], [-6.14, 3.54, 8.91], [-7.67, 2.66, 10.16], [-6.14, -3.54, 11.43], [-6.14, 3.54, 13.65], [-6.14, -3.53, 15.87], [-6.12, -5.3, 17.11], [-6.06, 3.56, 18.33], [-1.53, 4.42, 6.68], [-6.14, -1.77, 8.91], [-1.53, 2.66, 10.16], [-1.53, 4.43, 11.43], [-6.14, -1.77, 13.65], [-1.52, 4.42, 15.87], [-1.51, 2.64, 17.14], [-6.13, -1.77, 18.45], [-1.53, -0.89, 6.68], [-1.54, 6.2, 8.91], [-3.07, 5.31, 10.16], [-1.53, -0.89, 11.43], [-1.53, 6.2, 13.65], [-1.53, -0.88, 15.86], [-3.06, 5.29, 17.1], [-1.58, 6.23, 18.42], [-4.85, -2.23, 31.62], [-2.82, -0.42, 31.72], [-0.74, 1.27, 31.71], [-1.01, 2.64, 29.49], [-4.53, -3.58, 29.49], [-5.16, -0.88, 29.5], [-5.62, -4.45, 27.32], [-3.56, -2.73, 27.31], [-6.13, -1.73, 27.31], [-4.85, -2.23, 25.13], [-2.76, -0.43, 25.11], [-0.8, 1.25, 25.14], [-1.05, 2.63, 23.01], [-4.56, -3.59, 22.95], [-5.14, -0.86, 23.0], [-5.7, -4.43, 20.79], [-3.64, -2.82, 20.62], [-6.08, -1.79, 21.0], [-1.78, 6.62, 31.62], [-5.89, 3.12, 31.72], [-3.81, 4.82, 31.71], [-2.55, -1.79, 29.49], [-1.46, 5.27, 29.49], [-0.56, 0.01, 29.5], [-2.55, 4.41, 27.32], [-6.63, 0.81, 27.31], [-1.53, -0.85, 27.31], [-1.78, 6.63, 25.12], [-5.82, 3.13, 25.11], [-3.87, 4.82, 25.1], [-2.55, -1.79, 22.87], [-1.45, 5.29, 22.95], [-0.56, -0.01, 22.94], [-2.49, 4.49, 20.81], [-6.46, 0.8, 20.64], [-1.5, -0.91, 20.57], [-3.32, 2.19, 31.62], [-1.28, 4.0, 31.72], [-5.34, 0.39, 31.71], [-5.61, 1.75, 29.49], [-3.0, 0.85, 29.49], [-3.63, 3.55, 29.5], [-4.08, -0.02, 27.32], [-2.03, 1.7, 27.31], [-4.6, 2.69, 27.31], [-3.31, 2.2, 25.12], [-1.23, 4.03, 25.14], [-5.41, 0.41, 25.13], [-5.6, 1.76, 22.9], [-3.0, 0.86, 22.92], [-3.65, 3.55, 22.92], [-4.01, -0.14, 20.78], [-2.12, 1.88, 20.71], [-4.62, 2.6, 20.52]], "relaxed_positions_A": [[-4.6, -0.89, 6.68], [-3.07, -1.77, 8.91], [-4.6, -2.66, 10.16], [-4.6, -0.89, 11.43], [-3.07, -1.77, 13.65], [-4.61, -0.9, 15.89], [-4.61, -2.64, 17.14], [-3.03, -1.75, 18.36], [-6.14, 1.77, 6.68], [-4.6, 0.89, 8.91], [-6.14, -0.0, 10.16], [-6.14, 1.77, 11.43], [-4.6, 0.89, 13.65], [-6.15, 1.75, 15.87], [-6.15, -0.01, 17.16], [-4.64, 0.94, 18.33], [-3.07, 1.77, 6.68], [-1.54, 0.89, 8.91], [-3.07, -0.0, 10.16], [-3.07, 1.77, 11.43], [-1.53, 0.89, 13.65], [-3.05, 1.75, 15.86], [-3.08, 0.01, 17.13], [-1.55, 0.85, 18.46], [-4.6, 4.42, 6.68], [-3.07, 3.54, 8.91], [-4.6, 2.66, 10.16], [-4.6, 4.43, 11.43], [-3.07, 3.54, 13.65], [-4.61, 4.43, 15.85], [-4.59, 2.66, 17.04], [-3.08, 3.49, 18.35], [-6.14, -3.55, 6.68], [-6.14, 3.54, 8.91], [-7.67, 2.66, 10.16], [-6.14, -3.54, 11.43], [-6.14, 3.54, 13.65], [-6.14, -3.55, 15.9], [-6.12, -5.31, 17.14], [-6.07, 3.56, 18.34], [-1.53, 4.42, 6.68], [-6.14, -1.77, 8.91], [-1.53, 2.66, 10.16], [-1.53, 4.43, 11.43], [-6.14, -1.77, 13.65], [-1.53, 4.42, 15.89], [-1.52, 2.64, 17.16], [-6.13, -1.78, 18.46], [-1.53, -0.89, 6.68], [-1.54, 6.2, 8.91], [-3.07, 5.31, 10.16], [-1.53, -0.89, 11.43], [-1.53, 6.2, 13.65], [-1.53, -0.89, 15.87], [-3.07, 5.29, 17.13], [-1.56, 6.23, 18.43], [-4.83, -2.2, 31.71], [-2.8, -0.39, 31.81], [-0.72, 1.3, 31.8], [-0.99, 2.67, 29.59], [-4.51, -3.55, 29.58], [-5.14, -0.85, 29.59], [-5.6, -4.42, 27.41], [-3.55, -2.7, 27.4], [-6.11, -1.7, 27.41], [-4.83, -2.2, 25.19], [-2.76, -0.39, 25.17], [-0.78, 1.29, 25.2], [-1.01, 2.66, 23.03], [-4.51, -3.55, 22.99], [-5.13, -0.82, 23.04], [-5.7, -4.38, 20.84], [-3.61, -2.78, 20.68], [-6.08, -1.72, 20.99], [-1.76, 6.65, 31.71], [-5.87, 3.15, 31.81], [-3.79, 4.85, 31.8], [-2.53, -1.76, 29.59], [-1.45, 5.31, 29.58], [-0.54, 0.04, 29.59], [-2.53, 4.44, 27.41], [-6.62, 0.84, 27.4], [-1.51, -0.82, 27.41], [-1.76, 6.66, 25.19], [-5.82, 3.15, 25.18], [-3.84, 4.84, 25.16], [-2.51, -1.76, 22.94], [-1.41, 5.32, 22.98], [-0.55, 0.03, 22.99], [-2.47, 4.52, 20.83], [-6.47, 0.85, 20.7], [-1.51, -0.89, 20.58], [-3.3, 2.23, 31.71], [-1.27, 4.04, 31.81], [-5.32, 0.42, 31.8], [-5.6, 1.78, 29.59], [-2.98, 0.88, 29.58], [-3.61, 3.58, 29.59], [-4.06, 0.01, 27.41], [-2.01, 1.73, 27.4], [-4.58, 2.73, 27.41], [-3.29, 2.23, 25.19], [-1.22, 4.05, 25.19], [-5.37, 0.43, 25.19], [-5.61, 1.81, 22.96], [-2.97, 0.88, 22.96], [-3.64, 3.58, 22.96], [-4.02, -0.1, 20.82], [-2.12, 1.92, 20.74], [-4.6, 2.65, 20.56]], "largest_force_eV_per_A": 0.043}, "run_times": ["structure search with the learned potential PET-MAD and D3 (110 atoms): 120 s on 16 vCPUs (AMD EPYC).", "r²SCAN+rVV10 relaxation of a slab in our DFT code, 3 runs (54 to 110 atoms): 33 to 405 s each on 16 vCPUs (AMD EPYC, Intel Xeon).", "r²SCAN+rVV10 single point of a slab in our DFT code, 3 runs (54 to 110 atoms): 37 to 206 s each on 16 vCPUs (AMD EPYC)."]}